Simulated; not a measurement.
{"formula": "RbGeBr3", "space_group": "Pna2_1", "property": "large polarons", "method": {"name": "r²SCAN+rVV10, by Fröhlich's model and Feynman's solution of it, from the band masses, the Born charges and the vibrations at Γ, with the response to a field in r²SCAN", "program": "dft", "known_error": "In our tests on six simple semiconductors and halides, the electrons' coupling lay within 20% of the value that follows from measurements in five (listed by Devreese, arXiv:cond-mat/0004497) and was half of it in CuCl (whose measured phonon we took from memory), and holes, edges of d or f bands and compounds of Pb, Bi or Po weren't tested."}, "notes": ["Spin–orbit coupling is left out. Where an edge is made of the levels of Br, other than s levels, it can change that carrier's mass severalfold, and the other values change with the mass.", "Masses are in electron masses, at the polar phonons' energy from each band edge, and α is the Fröhlich coupling. The model leaves out short-range forces, which can trap a carrier whatever its α.", "The remaining notes are on the crystal's structure and ground state.", "The gap of a halide in r²SCAN+rVV10 is typically 25 to 35% too narrow, by our tests."], "structure": {"cell": {"a": 8.187, "b": 7.407, "c": 11.17}, "sites": [["Rb", "4a", 0.0911, 0.0395, 0], ["Ge", "4a", 0.0338, 0.5184, 0.2303], ["Br", "4a", 0.0065, 0.5799, 0.0082], ["Br", "4a", 0.1816, 0.8089, 0.2832], ["Br", "4a", 0.2051, 0.8307, 0.7104]], "relaxed_in": "r²SCAN+rVV10", "starting_structure": "a measured one from the Crystallography Open Database"}, "values": {"electron_frohlich_coupling": 2.89, "electron_polaron_binding_meV": 60, "electron_polaron_mass_m_e": 0.98, "hole_frohlich_coupling": 2.09, "hole_polaron_binding_meV": 43, "hole_polaron_mass_m_e": 0.48, "mean_longitudinal_polar_phonon_meV": 20}, "ground_state": {"method": "r²SCAN+rVV10", "program": "dft", "energy_above_hull_meV_per_atom": 0, "magnetic_order": "none"}, "notes_on_the_results": {"notes": ["ε∞ is 4.06 and ε₀ is 9.18, and 1/ε∞ − 1/ε₀, as a mean over directions, is 0.138. The longitudinal polar modes that screen most lie between 8 and 27 meV. One mean stands for them only roughly.", "Electrons, at Γ: the conductivity mass is 0.39, and α uses ⟨√m⟩² = 0.60. Summed over the polar modes, α is 2.89, and with a mean phonon of 20 meV the length √(ħ/2mω) is 17.9 Å. The polaron is bound by 59.9 meV, and its mass is 0.98. With the band's anisotropy, the coupling adds to the polaron's mass, to first order, as α = 4.32 would in a round band. By direction and band, the masses run from about 0.13 to 2.9 or more, so one mass stands for them only roughly.", "Holes, at Γ: the conductivity mass is 0.32, and α uses ⟨√m⟩² = 0.32. Summed over the polar modes, α is 2.09, and with a mean phonon of 20 meV the length √(ħ/2mω) is 24.6 Å. The polaron is bound by 42.8 meV, and its mass is 0.48.", "Each band within 0.12 eV of an edge is calculated out to 0.4 Å⁻¹ from it, and interpolated smoothly between the calculated directions. The conductivity mass is from the carriers' mean squared speed in those bands, by Boltzmann's weights. Their kT is set to two fifths of the phonons' energy, so that a parabolic band's current would be carried at that energy.", "For the coupling and the range of masses, a band is taken as a parabola in each direction, which understates α and the polaron's mass where it flattens further out. Where it doesn't reach the phonons' energy, the parabola is fitted where it comes nearest to that, and is rough. In the coupling, a split-off band counts by its Boltzmann factor at 300 K, or is left out if it's over 0.04 eV away and flat in some direction. A polaron's mass is the conductivity mass times the factor that Feynman's whole solution gives for the ellipsoid that best fits its band."]}, "run_times": {"this_property": ["r²SCAN+rVV10 finite-difference Γ-point phonons with their ground state (20 atoms, 24 k-points): 2.4 min on 16 vCPUs (AMD EPYC).", "r²SCAN DFPT permittivity and Born charges with their ground state (20 atoms, 24 k-points, 100-point k-mesh for the density and further k-points of its own for the field's response): 99 s on 16 vCPUs (AMD EPYC).", "r²SCAN+rVV10 single point with band energies (20 atoms, 18 k-points, bands at 56 k-points): 21 s on 16 vCPUs (AMD EPYC).", "r²SCAN+rVV10 single point with band energies (20 atoms, 18 k-points, bands at 169 k-points): 53 s on 16 vCPUs (Intel Xeon).", "Together these used 85 vCPU-minutes."]}}